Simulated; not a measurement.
{"formula": "RbCuHfSe3", "space_group": "P2_1/m", "property": "spin–orbit splittings at the band edges", "method": {"name": "r²SCAN with spin–orbit coupling", "program": "dft", "known_error": "In our tests on 11 semiconductors with no atom heavier than tellurium, r²SCAN's split-off energies were typically 5% under the measured ones (in Carrier and Wei, arXiv:cond-mat/0403409), while its gaps are usually too narrow, and its spin splittings have had only one test against measurement (Sakano et al., arXiv:1205.3005)."}, "notes": ["The bands, and so the gap, were made self-consistent with spin–orbit coupling, with no atom moved.", "The crystal has an inversion, which with time reversal keeps every level twofold, so no band's spins are split.", "Coordinates of k are in the reciprocal axes of the conventional cell.", "The remaining notes are on the crystal's structure and ground state.", "r²SCAN+rVV10 puts Cu's and Ag's filled d levels too high, so such a compound's gap is typically 0.6 to 1.1 eV too narrow, and can close."], "values": {"r²SCAN_gap_without_the_coupling_eV": 0.54, "r²SCAN_gap_with_the_coupling_eV": 0.53, "valence_top_at": "Γ", "conduction_bottom_at": "zone-boundary point k = (0, 0, 0.5)", "valence_spin_splitting_meV": 0, "valence_spin_splitting_coefficient_α_eV_Å": 0, "conduction_spin_splitting_meV": 0, "conduction_spin_splitting_coefficient_α_eV_Å": 0}, "measured": ["Measured on RbHfCuSe3 (Cmcm): band gap 1.2 eV (powder, diffuse reflectance)."], "structure": {"cell": {"a": 8.905, "b": 3.88, "c": 9.626, "beta": 112.83}, "sites": [["Rb", "2e", 0.2285, 0.25, 0.2593], ["Cu", "2e", 0.0815, 0.25, 0.5991], ["Hf", "2e", 0.6892, 0.25, 0.1637], ["Se", "2e", 0.1169, 0.25, 0.8622], ["Se", "2e", 0.5302, 0.25, 0.8545], ["Se", "2e", 0.7791, 0.25, 0.4539]], "relaxed_in": "r²SCAN+rVV10", "starting_structure": "a calculated one from the Alexandria database"}, "ground_state": {"method": "r²SCAN+rVV10", "program": "dft", "energy_above_hull_meV_per_atom": 0, "magnetic_order": "none"}, "notes_on_the_results": {"notes": ["Without the coupling, neither edge is a threefold level that lies clear of the other bands, so no split-off energy is given."]}, "run_times": {"this_property": ["r²SCAN single point, 2 runs (12 atoms): 5 s (36 k-points) and 12 s (120 k-points) on 4 vCPUs (AMD EPYC).", "r²SCAN single point with band energies, 2 runs (12 atoms, 72 k-points): 13 s (bands at 38 k-points) and 29 s (bands at 149 k-points) on 16 vCPUs.", "r²SCAN+SOC single point with band energies (12 atoms, 63 k-points, with a search for the band edges over many further k-points): 14 s on 16 vCPUs (AMD EPYC).", "Together these used 16 vCPU-minutes."]}}